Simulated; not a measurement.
{"formula": "K2UO3S", "space_group": "Immm", "property": "band gap", "method": {"name": "HSE06, without phonons or spin–orbit coupling, but for the values that name the coupling", "program": "dft", "known_error": "In our three tests on gaps that end in an empty f level, HSE06 without spin–orbit coupling lay 0 to 1.1 eV above the measured optical gap."}, "notes": ["The change that spin–orbit coupling makes to the gap is from HSE06 made self-consistent with it.", "Coordinates of k are in the reciprocal axes of the conventional cell."], "values": {"band_gap_eV": 3.12, "gap_type": "direct", "valence_top_at": "zone-boundary point k = (0.5, 0.5, 0)", "conduction_bottom_at": "zone-boundary point k = (0.5, 0.5, 0)", "least_direct_gap_eV": 3.12, "band_gap_with_spin_orbit_eV": 2.69, "gap_type_with_spin_orbit": "indirect", "least_direct_gap_with_spin_orbit_eV": 2.8}, "structure": {"cell": {"a": 4.303, "b": 5.443, "c": 13.32}, "sites": [["K", "4i", 0, 0, 0.3397], ["U", "2a", 0, 0, 0], ["O", "2b", 0, 0.5, 0.5], ["O", "4i", 0, 0, 0.1412], ["S", "2d", 0.5, 0, 0.5]], "relaxed_in": "r²SCAN", "starting_structure": "a calculated one from the Alexandria database"}, "ground_state": {"method": "r²SCAN", "program": "dft", "energy_above_hull_meV_per_atom": 106, "band_gap_eV": 2.04, "band_gap_with_spin_orbit_eV": 1.5, "magnetic_order": "none"}, "run_times": {"this_property": ["HSE06 single point with band energies (7 atoms, 72 k-points, bands at 1 k-point): 32 s on 16 vCPUs (Intel Xeon).", "HSE06 single point (7 atoms, 32 k-points): 23 s on 16 vCPUs (Intel Xeon).", "HSE06+SOC single point (7 atoms, 32 k-points): 35 s on 16 vCPUs (AMD EPYC).", "Together these used 24 vCPU-minutes."]}}